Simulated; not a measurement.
{"material": "amorphous SiO₂/largely crystalline HfO₂ with an oxide layer of 50% Ba and 50% V", "family": "dipole layers between amorphous silica and largely crystalline hafnia", "design": {"dopant": "Ba", "codopant": "V", "share": 50}, "added_cations_1e14_per_cm2": {"Ba": 3.63, "V": 3.63}, "method": "Learned potentials made this structure. NEP89 quenched the two films, and PET-MAD relaxed them, and then, with every mass set to 25 u, melted the middle of the stack at 5000 K, held it at 3200 K for 4.5 ps, cooled it to 1400 K in 9 ps and then to 100 K, and relaxed it. r²SCAN at 500 eV (PAW, Γ point, dipole correction) then relaxed it for up to 12 steps, towards 0.12 eV/Å. Atoms tagged 0 stayed where the potentials put them, and those tagged 2 moved as one body. The undoped stacks' and crystalline oxides' values were calculated beforehand in the DFT code, with the same PAW files. A threshold shift is the vacuum step of a blank, which is the same stack with a layer of HfO₂, less this stack's.", "check_against_measurements": "This method missed its check: for six elements, differences between mean shifts were 0.32 V off, where 0.25 was allowed and predicting no change gives 0.44. That supports a large change's direction, and not its size. The other quantities are unchecked. No measured shift was compared for Ba. No measured shift was compared for V.", "limits": "There is no silicon channel, gate metal or fixed charge, and the layer was put at the interface by hand. The potentials have no explicit long-range electrostatics. PET-MAD's energies favour large dipoles more than r²SCAN's do, so it probably exaggerates differences between layers. The slab's free faces can set its gap. The melt's height is fixed by an assumed volume for each oxide, which the added thickness mostly repeats.", "note": "This is one small glass. Its step scatters from glass to glass by 0.6 to 1.2 V, depending on the layer, so only the mean of many is a prediction. A state's shares are as the DFT code divides it among the atoms, and another division would give other shares.", "zero_of_the_shifts": "The blank only adds HfO₂ to HfO₂, which should shift nothing, yet its vacuum step lies 0.26 ± 0.05 V from that of the stack with no layer, for an unknown cause. So the zero of these shifts is unsure by about that much, and those from the blank were mostly more negative than the measured ones.", "threshold_shift_of_all_cells_V": {"mean": -0.621, "standard_error": 0.083, "cells": 127, "mean_from_the_stack_with_no_layer": -0.362}, "r2SCAN": {"vacuum_step_hafnia_less_silica_eV": -0.629, "slab_gap_eV": 3.141, "highest_filled_state_shares": {"Si": 0.04, "O": 0.94, "Hf": 0.0, "V": 0.01, "Ba": 0.01}, "lowest_empty_state_shares": {"Si": 0.01, "O": 0.27, "Hf": 0.03, "V": 0.68, "Ba": 0.01}, "threshold_shift_V": -0.899, "largest_force_left_eV_per_angstrom": 0.09, "dopants": {"Ba": {"effective_coordination_number": 5.45, "oxygen_bond_angstrom": 2.711, "share_of_its_oxygens_on_Si": 0.17, "share_of_its_oxygens_on_Hf": 0.56}, "V": {"effective_coordination_number": 3.83, "oxygen_bond_angstrom": 1.713, "share_of_its_oxygens_on_Si": 0.25, "share_of_its_oxygens_on_Hf": 0.44}}, "Si_O_Si_bridges": 45, "oxygens_on_one_Si": 6, "O_O_bonds": 0}, "structure_from_the_learned_potentials": {"cell_angstrom": [10.5, 10.5, 30.0], "elements": "Si O O O O O O O O O Si O Si O O Si Si Si O O O O Si O O O O O Si O O Si O O O Si Si O O O O O O O O Si O Si O O Si Si Si O Si Si Si Si O O Si O O Si O O O Si O O Si O O O Hf Hf Hf O O Hf Hf O O O O Hf O O O Hf O O Hf O O O Hf O O Hf Hf Hf O Hf O O O O Hf O Hf O O O Hf Hf O O O O Hf O Hf O Hf O O O O Hf O O O O O O O Hf O O O O Hf Hf O V O O O V O O O O O O O Ba Ba Ba Ba O V O O V", "tags": "1011111110001011000010010010010011111100010010001011111110001100110001112112111111112222111212121212212112212222211121222121221212221121112112221111111111111111111111", "positions_angstrom": [[6.629, 4.119, 11.344], [1.604, 3.578, 8.655], [9.134, 1.517, 9.638], [0.154, 3.221, 10.785], [7.419, 5.389, 12.051], [8.081, 9.642, 9.811], [10.03, 9.37, 12.794], [5.766, 4.734, 10.152], [5.575, 9.571, 10.617], [5.848, 6.997, 9.018], [1.526, 3.075, 7.122], [8.261, 9.441, 5.391], [8.975, 0.145, 13.053], [1.726, 1.472, 7.057], [9.71, 7.014, 11.855], [0.224, 8.314, 11.743], [8.939, 3.014, 6.037], [4.393, 4.19, 7.064], [9.164, 0.213, 7.514], [5.529, 4.785, 6.005], [4.521, 1.369, 10.173], [5.599, 0.946, 6.219], [9.341, 0.075, 5.896], [3.366, 4.93, 18.569], [7.541, 5.536, 7.575], [2.897, 3.779, 6.458], [2.962, 5.808, 15.855], [0.413, 10.182, 5.634], [8.28, 0.438, 8.834], [1.67, 7.687, 12.115], [4.138, 5.215, 8.297], [7.196, 8.347, 6.023], [3.446, 6.168, 13.271], [7.238, 7.931, 11.699], [1.389, 1.077, 9.726], [9.3, 2.353, 10.994], [1.523, 9.946, 9.478], [5.447, 3.147, 12.02], [1.435, 9.415, 7.874], [3.192, 10.084, 5.986], [8.231, 4.339, 5.334], [9.587, 1.456, 12.294], [5.116, 2.912, 7.76], [6.744, 0.899, 8.549], [8.348, 6.558, 9.768], [7.1, 5.345, 6.015], [7.702, 2.66, 7.06], [7.386, 6.855, 8.519], [2.977, 9.628, 10.151], [7.171, 6.848, 5.335], [1.507, 2.699, 10.036], [4.799, 5.919, 9.597], [4.133, 2.256, 11.468], [7.882, 3.135, 11.109], [4.421, 10.298, 9.794], [8.19, 6.678, 11.377], [7.093, 9.413, 11.087], [1.708, 10.411, 6.618], [7.702, 8.119, 7.552], [9.097, 1.572, 5.245], [4.184, 5.841, 14.706], [0.7, 5.681, 17.311], [4.488, 10.1, 8.215], [6.295, 1.896, 7.358], [0.419, 9.085, 10.311], [4.708, 0.048, 14.847], [5.653, 8.899, 6.041], [4.717, 10.113, 6.606], [10.487, 3.394, 6.548], [2.801, 3.065, 10.982], [3.27, 7.305, 12.14], [3.836, 6.638, 10.712], [4.831, 5.93, 24.755], [1.262, 5.936, 21.067], [8.0, 7.645, 20.663], [6.27, 9.433, 23.228], [2.762, 0.734, 20.59], [6.082, 4.178, 19.348], [3.859, 9.507, 20.855], [8.013, 0.563, 20.692], [5.308, 9.367, 19.384], [1.335, 2.37, 21.108], [6.531, 2.301, 21.035], [6.57, 7.695, 19.294], [2.389, 5.932, 24.703], [1.019, 2.432, 23.223], [10.081, 9.432, 24.754], [5.155, 0.683, 22.937], [0.975, 4.088, 19.27], [5.548, 2.205, 19.254], [9.07, 5.845, 20.838], [10.404, 7.682, 22.94], [0.093, 9.314, 19.284], [5.156, 7.681, 22.941], [4.034, 7.754, 19.082], [10.405, 4.183, 22.939], [2.703, 7.713, 20.64], [2.389, 2.432, 24.696], [8.282, 4.156, 15.827], [8.935, 4.181, 24.332], [6.272, 2.432, 23.233], [7.75, 4.258, 20.608], [10.081, 5.932, 24.754], [0.012, 5.994, 19.339], [3.814, 2.609, 20.377], [5.155, 4.181, 22.94], [2.431, 0.68, 22.741], [7.716, 7.782, 15.998], [1.02, 5.933, 23.228], [2.389, 9.436, 24.701], [3.683, 4.18, 24.329], [7.64, 2.435, 24.71], [7.683, 4.178, 22.748], [9.315, 7.66, 18.992], [5.229, 6.072, 19.351], [2.568, 4.248, 20.587], [7.683, 0.687, 22.748], [1.331, 7.611, 19.187], [7.682, 7.682, 22.747], [4.83, 9.431, 24.752], [3.683, 0.68, 24.326], [9.004, 2.56, 20.626], [6.269, 5.931, 23.23], [3.808, 5.889, 20.867], [3.684, 7.68, 24.33], [7.64, 9.435, 24.701], [6.557, 9.458, 21.119], [2.433, 4.184, 22.742], [1.349, 9.47, 21.026], [8.934, 7.681, 24.331], [10.083, 2.43, 24.752], [10.404, 0.681, 22.936], [5.646, 9.038, 17.216], [6.705, 0.494, 19.136], [4.83, 2.429, 24.755], [2.158, 3.298, 16.712], [3.771, 1.241, 12.666], [0.046, 2.254, 19.371], [7.64, 5.933, 24.703], [1.431, 0.738, 19.074], [6.53, 5.947, 21.102], [2.432, 7.682, 22.746], [1.02, 9.432, 23.227], [8.935, 0.681, 24.331], [9.694, 2.478, 17.446], [8.328, 3.526, 17.323], [0.234, 9.451, 17.261], [9.116, 9.33, 20.914], [2.228, 9.99, 14.256], [2.264, 4.862, 17.173], [4.962, 4.478, 14.701], [8.665, 0.429, 14.563], [9.387, 0.525, 19.171], [4.175, 0.633, 18.862], [5.07, 7.202, 15.012], [7.529, 10.428, 12.261], [6.86, 2.525, 17.45], [8.14, 10.381, 16.908], [10.351, 7.549, 15.71], [6.278, 2.516, 14.665], [2.415, 0.487, 16.681], [4.036, 8.663, 12.646], [6.095, 7.565, 16.419], [5.823, 6.176, 17.342], [8.704, 4.633, 18.679], [3.71, 10.17, 13.583]]}, "structure_after_r2SCAN": {"cell_angstrom": [10.5, 10.5, 30.0], "elements": "Si O O O O O O O O O Si O Si O O Si Si Si O O O O Si O O O O O Si O O Si O O O Si Si O O O O O O O O Si O Si O O Si Si Si O Si Si Si Si O O Si O O Si O O O Si O O Si O O O Hf Hf Hf O O Hf Hf O O O O Hf O O O Hf O O Hf O O O Hf O O Hf Hf Hf O Hf O O O O Hf O Hf O O O Hf Hf O O O O Hf O Hf O Hf O O O O Hf O O O O O O O Hf O O O O Hf Hf O V O O O V O O O O O O O Ba Ba Ba Ba O V O O V", "tags": "1011111110001011000010010010010011111100010010001011111110001100110001112112111111112222111212121212212112212222211121222121221212221121112112221111111111111111111111", "positions_angstrom": [[6.664, 4.101, 11.359], [1.604, 3.578, 8.655], [9.118, 1.523, 9.648], [0.182, 3.198, 10.792], [7.43, 5.399, 12.045], [8.093, 9.635, 9.798], [10.071, 9.329, 12.757], [5.86, 4.719, 10.115], [5.592, 9.602, 10.647], [5.848, 6.997, 9.018], [1.526, 3.075, 7.122], [8.261, 9.441, 5.391], [9.039, 0.09, 13.047], [1.726, 1.472, 7.057], [9.735, 6.966, 11.841], [0.274, 8.245, 11.752], [8.939, 3.014, 6.037], [4.393, 4.19, 7.064], [9.164, 0.213, 7.514], [5.529, 4.785, 6.005], [4.506, 1.374, 10.084], [5.599, 0.946, 6.219], [9.341, 0.075, 5.896], [3.767, 4.073, 18.492], [7.541, 5.536, 7.575], [2.897, 3.779, 6.458], [3.239, 5.104, 15.785], [0.413, 10.182, 5.634], [8.28, 0.438, 8.834], [1.701, 7.56, 12.122], [4.138, 5.215, 8.297], [7.196, 8.347, 6.023], [3.437, 5.957, 13.284], [7.272, 7.938, 11.694], [1.385, 1.051, 9.72], [9.336, 2.327, 11.02], [1.542, 9.918, 9.485], [5.487, 3.085, 11.924], [1.435, 9.415, 7.874], [3.192, 10.084, 5.986], [8.231, 4.339, 5.334], [9.649, 1.41, 12.3], [5.116, 2.912, 7.76], [6.744, 0.899, 8.549], [8.358, 6.569, 9.757], [7.1, 5.345, 6.015], [7.702, 2.66, 7.06], [7.386, 6.855, 8.519], [2.998, 9.614, 10.161], [7.171, 6.848, 5.335], [1.526, 2.674, 10.036], [4.841, 5.873, 9.594], [4.182, 2.206, 11.431], [7.945, 3.135, 11.195], [4.434, 10.291, 9.79], [8.207, 6.672, 11.37], [7.12, 9.417, 11.086], [1.708, 10.411, 6.618], [7.702, 8.119, 7.552], [9.097, 1.572, 5.245], [4.339, 5.438, 14.574], [1.092, 4.688, 17.343], [4.488, 10.1, 8.215], [6.295, 1.896, 7.358], [0.473, 9.019, 10.32], [4.805, -0.26, 14.781], [5.653, 8.899, 6.041], [4.717, 10.113, 6.606], [10.487, 3.394, 6.548], [2.81, 2.997, 11.012], [3.285, 7.118, 12.165], [3.852, 6.501, 10.729], [5.263, 5.023, 24.732], [1.693, 5.045, 21.061], [8.395, 6.732, 20.62], [6.702, 8.526, 23.206], [3.147, -0.179, 20.567], [6.476, 3.309, 19.295], [4.269, 8.614, 20.87], [8.419, -0.331, 20.655], [5.703, 8.505, 19.395], [1.742, 1.428, 21.085], [6.933, 1.426, 21.007], [6.97, 6.814, 19.234], [2.822, 5.025, 24.681], [1.452, 1.525, 23.2], [10.514, 8.525, 24.732], [5.587, -0.224, 22.914], [1.381, 3.169, 19.309], [5.937, 1.34, 19.245], [9.484, 4.935, 20.845], [10.836, 6.775, 22.918], [0.462, 8.395, 19.214], [5.588, 6.774, 22.919], [4.43, 6.893, 19.074], [10.838, 3.276, 22.916], [3.104, 6.827, 20.62], [2.822, 1.526, 24.674], [8.756, 3.513, 15.866], [9.368, 3.274, 24.309], [6.705, 1.525, 23.21], [8.144, 3.364, 20.596], [10.514, 5.025, 24.732], [0.44, 5.066, 19.376], [4.224, 1.734, 20.371], [5.588, 3.274, 22.918], [2.863, -0.227, 22.718], [7.904, 7.108, 15.852], [1.453, 5.026, 23.206], [2.822, 8.529, 24.679], [4.116, 3.273, 24.306], [8.073, 1.528, 24.688], [8.116, 3.271, 22.725], [9.71, 6.693, 18.928], [5.625, 5.203, 19.282], [2.993, 3.349, 20.582], [8.115, -0.22, 22.725], [1.725, 6.702, 19.162], [8.114, 6.775, 22.724], [5.263, 8.524, 24.73], [4.116, -0.227, 24.304], [9.405, 1.66, 20.61], [6.702, 5.024, 23.208], [4.229, 4.988, 20.807], [4.117, 6.773, 24.307], [8.072, 8.528, 24.679], [6.984, 8.56, 21.088], [2.866, 3.277, 22.72], [1.754, 8.572, 20.982], [9.367, 6.774, 24.308], [10.516, 1.524, 24.729], [10.836, -0.226, 22.914], [5.95, 8.33, 17.242], [7.105, -0.356, 19.102], [5.263, 1.522, 24.732], [2.694, 2.47, 16.586], [3.964, 1.11, 12.601], [0.445, 1.346, 19.361], [8.073, 5.026, 24.681], [1.812, -0.18, 19.036], [6.943, 5.061, 21.058], [2.865, 6.775, 22.724], [1.452, 8.525, 23.204], [9.368, -0.226, 24.308], [10.134, 1.635, 17.408], [8.775, 2.699, 17.281], [0.518, 8.514, 17.196], [9.52, 8.414, 20.832], [2.32, 9.915, 14.077], [2.702, 4.028, 17.086], [5.277, 4.207, 14.338], [8.679, 0.345, 14.557], [9.774, -0.364, 19.124], [4.556, -0.242, 18.889], [5.153, 6.8, 15.031], [7.573, 10.429, 12.257], [7.291, 1.73, 17.369], [8.521, 9.679, 16.788], [10.38, 6.377, 15.914], [6.465, 2.101, 14.628], [2.76, -0.414, 16.659], [4.105, 8.453, 12.623], [6.308, 6.895, 16.366], [6.074, 5.447, 17.216], [9.098, 3.736, 18.684], [3.819, 10.018, 13.462]]}, "run_times": ["melt and quench of 2 cells with the learned potential PET-MAD, 64 runs (166 atoms): 2,913 to 5,235 s each on 4 vCPUs (AMD EPYC, Intel Xeon).", "r²SCAN relaxation, 128 runs (166 atoms): 122 to 1,188 s each on 16 vCPUs (AMD EPYC, Intel Xeon).", "HSE06 single point, 4 runs (166 atoms): 581 to 1,053 s each on 16 vCPUs (AMD EPYC)."]}